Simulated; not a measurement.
{"material": "amorphous SiO₂/largely crystalline HfO₂ with an oxide layer of 75% Th and 25% Al", "family": "dipole layers between amorphous silica and largely crystalline hafnia", "design": {"dopant": "Th", "codopant": "Al", "share": 25}, "added_cations_1e14_per_cm2": {"Al": 1.81, "Th": 5.44}, "method": "Learned potentials made this structure. NEP89 quenched the two films, and PET-MAD relaxed them, and then, with every mass set to 25 u, melted the middle of the stack at 5000 K, held it at 3200 K for 4.5 ps, cooled it to 1400 K in 9 ps and then to 100 K, and relaxed it. r²SCAN at 500 eV (PAW, Γ point, dipole correction) then relaxed it for up to 12 steps, towards 0.12 eV/Å. Atoms tagged 0 stayed where the potentials put them, and those tagged 2 moved as one body. The undoped stacks' and crystalline oxides' values were calculated beforehand in the DFT code, with the same PAW files. A threshold shift is the vacuum step of a blank, which is the same stack with a layer of HfO₂, less this stack's.", "check_against_measurements": "This method missed its check: for six elements, differences between mean shifts were 0.32 V off, where 0.25 was allowed and predicting no change gives 0.44. That supports a large change's direction, and not its size. The other quantities are unchecked. Measured with Al alone, in other stacks: +40 mV for each 10¹⁴/cm² (Suarez-Segovia et al., IEEE Electron Device Letters), and +0.12 V for 0.56 nm of its oxide (Zheng et al., IEEE Transactions on Electron Devices, 2022). No measured shift was compared for Th.", "limits": "There is no silicon channel, gate metal or fixed charge, and the layer was put at the interface by hand. The potentials have no explicit long-range electrostatics. PET-MAD's energies favour large dipoles more than r²SCAN's do, so it probably exaggerates differences between layers. The slab's free faces can set its gap. The melt's height is fixed by an assumed volume for each oxide, which the added thickness mostly repeats.", "note": "This is one small glass. Its step scatters from glass to glass by 0.6 to 1.2 V, depending on the layer, so only the mean of many is a prediction. A state's shares are as the DFT code divides it among the atoms, and another division would give other shares.", "zero_of_the_shifts": "The blank only adds HfO₂ to HfO₂, which should shift nothing, yet its vacuum step lies 0.26 ± 0.05 V from that of the stack with no layer, for an unknown cause. So the zero of these shifts is unsure by about that much, and those from the blank were mostly more negative than the measured ones. This layer's mean shift is negative from the blank and positive from the stack with no layer, so the calculation doesn't show which way it moves a threshold.", "threshold_shift_of_all_cells_V": {"mean": -0.252, "standard_error": 0.064, "cells": 127, "mean_from_the_stack_with_no_layer": 0.019}, "r2SCAN": {"vacuum_step_hafnia_less_silica_eV": -1.173, "slab_gap_eV": 4.476, "highest_filled_state_shares": {"Si": 0.0, "O": 0.94, "Hf": 0.05, "Th": 0.0, "Al": 0.01}, "lowest_empty_state_shares": {"Si": 0.01, "O": 0.45, "Hf": 0.31, "Th": 0.23, "Al": 0.0}, "threshold_shift_V": -0.335, "largest_force_left_eV_per_angstrom": 0.097, "dopants": {"Al": {"effective_coordination_number": 4.64, "oxygen_bond_angstrom": 1.863, "share_of_its_oxygens_on_Si": 0.2, "share_of_its_oxygens_on_Hf": 0.8}, "Th": {"effective_coordination_number": 5.55, "oxygen_bond_angstrom": 2.337, "share_of_its_oxygens_on_Si": 0.46, "share_of_its_oxygens_on_Hf": 0.5}}, "Si_O_Si_bridges": 42, "oxygens_on_one_Si": 12, "O_O_bonds": 0}, "structure_from_the_learned_potentials": {"cell_angstrom": [10.5, 10.5, 30.0], "elements": "Si O O O O O O Si O Si O O Si O Si Si O O O O O O O Si O Si Si Si O Si O O Si O Si O O O Si Si O O O O O O Si Si O O O O O O Si Si O O O O O Si Si O O O O Si O Si O Si O Hf Hf O Hf Hf Hf O O Hf Hf O O Hf Hf O Hf O O O O O O O Hf O Hf Hf O O O Hf O O O O O O Hf O O Hf O O O Hf O O O Hf O O O Hf O Hf O O O O O O O Hf Hf O Hf Hf O O O O O O Th O O Al Th O O O Th Al O O Th Th O O O O Th O O", "tags": "00010101010100010110011010101001110000010110100111100011001011001011111012222121222122121121212221111221221122111111122222211221112121211221211111111111111111111111111", "positions_angstrom": [[4.192, 7.309, 6.543], [10.113, 2.678, 7.219], [5.676, 0.878, 5.421], [3.02, 7.423, 12.202], [7.445, 2.252, 6.926], [4.68, 10.395, 12.194], [2.158, 2.069, 6.697], [5.908, 9.709, 11.406], [2.629, 6.923, 6.315], [9.968, 1.907, 11.586], [1.363, 6.406, 8.643], [2.324, 5.311, 10.95], [7.486, 5.762, 8.877], [6.693, 7.176, 8.764], [5.198, 10.013, 6.24], [8.167, 0.356, 10.045], [8.448, 8.192, 6.676], [7.68, 5.23, 10.377], [10.307, 4.974, 10.397], [10.499, 6.681, 6.276], [5.989, 3.708, 5.553], [2.888, 2.615, 11.251], [0.723, 7.366, 10.935], [3.377, 1.341, 7.493], [0.998, 8.869, 13.061], [1.363, 6.176, 7.015], [1.264, 10.137, 14.016], [5.959, 2.256, 6.303], [4.431, 2.034, 13.885], [1.162, 3.162, 7.379], [6.44, 9.789, 7.261], [7.228, 4.021, 16.916], [1.031, 5.972, 10.146], [9.069, 0.505, 11.434], [8.837, 1.728, 7.523], [5.156, 6.067, 6.183], [8.263, 9.516, 9.079], [6.666, 4.734, 7.923], [5.213, 7.354, 9.381], [9.792, 5.951, 13.91], [4.788, 8.552, 5.637], [6.628, 0.382, 10.533], [4.702, 6.147, 10.337], [4.737, 2.256, 7.403], [4.27, 5.28, 12.839], [1.644, 3.34, 8.934], [6.424, 5.077, 6.329], [4.311, 5.709, 14.474], [6.943, 9.134, 12.506], [2.479, 0.524, 13.34], [10.33, 0.35, 13.896], [8.926, 6.031, 8.194], [8.643, 1.626, 9.131], [3.774, 10.405, 6.909], [4.122, 0.444, 13.574], [8.944, 4.649, 11.216], [4.245, 7.67, 8.14], [7.83, 5.786, 5.828], [5.278, 8.618, 10.392], [1.404, 4.589, 6.692], [0.819, 6.277, 13.321], [1.395, 7.494, 12.403], [8.938, 6.659, 6.683], [8.978, 0.225, 6.911], [9.115, 7.344, 14.348], [2.813, 1.052, 8.99], [8.936, 5.306, 12.68], [2.059, 2.132, 9.969], [0.639, 1.567, 10.517], [3.647, 6.064, 11.549], [5.446, 4.74, 15.161], [8.029, 9.513, 7.469], [4.639, 7.212, 14.932], [9.493, 1.545, 24.153], [4.245, 9.378, 23.052], [0.746, 7.94, 24.576], [5.994, 1.543, 24.153], [0.561, 3.162, 19.36], [9.493, 6.794, 24.152], [7.762, 10.164, 20.967], [2.495, 8.262, 22.759], [7.743, 9.381, 23.055], [2.494, 6.791, 24.149], [3.893, 4.288, 20.773], [0.741, 5.499, 24.518], [0.744, 4.128, 23.05], [9.313, 5.813, 20.538], [7.739, 5.501, 24.525], [2.412, 0.574, 20.436], [4.265, 9.551, 20.746], [7.745, 2.694, 24.579], [7.647, 1.579, 17.327], [5.994, 3.014, 22.763], [7.805, 1.539, 14.457], [7.745, 7.943, 24.579], [4.243, 7.94, 24.578], [7.743, 4.131, 23.053], [0.772, 1.644, 20.752], [7.906, 10.127, 17.554], [5.908, 0.413, 20.474], [9.211, 2.001, 19.457], [2.494, 3.011, 22.758], [4.242, 2.69, 24.577], [5.682, 5.379, 17.203], [7.739, 0.252, 24.528], [9.482, 0.292, 22.568], [1.934, 10.111, 18.685], [2.704, 7.547, 19.217], [0.746, 2.69, 24.577], [2.49, 0.287, 22.567], [2.508, 5.837, 20.414], [0.494, 6.937, 20.304], [4.714, 1.884, 17.275], [4.375, 3.112, 19.198], [4.023, 9.225, 17.268], [1.8, 4.827, 18.829], [6.858, 9.257, 15.982], [0.745, 9.378, 23.051], [9.493, 8.266, 22.764], [5.989, 0.291, 22.567], [0.741, 0.249, 24.52], [4.244, 4.129, 23.05], [2.491, 5.537, 22.566], [7.72, 4.327, 20.95], [7.675, 6.854, 20.389], [5.994, 6.792, 24.152], [5.988, 5.54, 22.566], [4.626, 8.273, 19.073], [0.768, 9.576, 20.897], [5.616, 7.325, 17.47], [4.244, 0.249, 24.523], [9.418, 4.611, 18.934], [5.995, 8.265, 22.764], [0.242, 3.103, 17.272], [9.482, 5.541, 22.566], [7.774, 3.33, 18.82], [9.622, 0.302, 20.488], [9.494, 3.016, 22.764], [2.494, 1.542, 24.15], [0.813, 8.356, 18.908], [4.244, 5.498, 24.522], [0.727, 4.417, 20.987], [6.202, 9.752, 18.841], [4.005, 4.509, 17.594], [6.27, 2.198, 19.597], [10.088, 4.802, 15.042], [2.86, 0.631, 16.856], [4.79, 6.683, 20.298], [2.456, 2.186, 18.869], [5.123, 8.615, 15.984], [1.298, 5.184, 16.696], [8.842, 3.051, 11.281], [4.551, 10.177, 14.929], [0.199, 2.579, 12.904], [6.133, 2.387, 15.619], [6.307, 5.738, 20.662], [1.702, 2.337, 15.244], [4.158, 1.561, 20.598], [9.848, 2.144, 15.383], [8.388, 9.48, 14.162], [9.473, 9.548, 18.818], [1.637, 9.823, 15.524], [9.276, 10.375, 16.124], [6.12, 4.716, 19.095], [2.396, 3.182, 13.326], [0.61, 7.137, 17.348], [2.851, 5.119, 14.915]]}, "structure_after_r2SCAN": {"cell_angstrom": [10.5, 10.5, 30.0], "elements": "Si O O O O O O Si O Si O O Si O Si Si O O O O O O O Si O Si Si Si O Si O O Si O Si O O O Si Si O O O O O O Si Si O O O O O O Si Si O O O O O Si Si O O O O Si O Si O Si O Hf Hf O Hf Hf Hf O O Hf Hf O O Hf Hf O Hf O O O O O O O Hf O Hf Hf O O O Hf O O O O O O Hf O O Hf O O O Hf O O O Hf O O O Hf O Hf O O O O O O O Hf Hf O Hf Hf O O O O O O Th O O Al Th O O O Th Al O O Th Th O O O O Th O O", "tags": "00010101010100010110011010101001110000010110100111100011001011001011111012222121222122121121212221111221221122111111122222211221112121211221211111111111111111111111111", "positions_angstrom": [[4.192, 7.309, 6.543], [10.113, 2.678, 7.219], [5.676, 0.878, 5.421], [2.96, 7.369, 12.169], [7.445, 2.252, 6.926], [4.661, 10.359, 12.184], [2.158, 2.069, 6.697], [5.901, 9.701, 11.39], [2.629, 6.923, 6.315], [9.945, 1.86, 11.558], [1.363, 6.406, 8.643], [2.301, 5.264, 10.908], [7.486, 5.762, 8.877], [6.693, 7.176, 8.764], [5.198, 10.013, 6.24], [8.151, 0.353, 10.037], [8.448, 8.192, 6.676], [7.669, 5.206, 10.366], [10.288, 4.89, 10.368], [10.499, 6.681, 6.276], [5.989, 3.708, 5.553], [2.88, 2.584, 11.243], [0.643, 7.289, 10.924], [3.377, 1.341, 7.493], [0.885, 8.754, 13.051], [1.363, 6.176, 7.015], [1.181, 10.034, 13.973], [5.959, 2.256, 6.303], [4.327, 1.967, 13.834], [1.162, 3.162, 7.379], [6.44, 9.789, 7.261], [7.068, 3.869, 16.889], [0.994, 5.916, 10.124], [9.07, 0.456, 11.405], [8.837, 1.728, 7.523], [5.156, 6.067, 6.183], [8.263, 9.516, 9.079], [6.666, 4.734, 7.923], [5.213, 7.354, 9.381], [9.775, 5.833, 13.903], [4.788, 8.552, 5.637], [6.613, 0.391, 10.525], [4.681, 6.141, 10.309], [4.737, 2.256, 7.403], [4.269, 5.235, 12.776], [1.644, 3.34, 8.934], [6.424, 5.077, 6.329], [4.266, 5.661, 14.403], [6.939, 9.091, 12.459], [2.402, 0.398, 13.29], [10.253, 0.265, 13.876], [8.926, 6.031, 8.194], [8.643, 1.626, 9.131], [3.774, 10.405, 6.909], [4.035, 0.371, 13.546], [8.921, 4.59, 11.195], [4.245, 7.67, 8.14], [7.83, 5.786, 5.828], [5.266, 8.625, 10.368], [1.404, 4.589, 6.692], [0.789, 6.158, 13.283], [1.335, 7.399, 12.38], [8.938, 6.659, 6.683], [8.978, 0.225, 6.911], [9.08, 7.199, 14.381], [2.813, 1.052, 8.99], [8.903, 5.221, 12.67], [2.048, 2.122, 9.964], [0.62, 1.555, 10.482], [3.615, 6.026, 11.508], [5.362, 4.688, 15.131], [8.029, 9.513, 7.469], [4.54, 7.184, 14.816], [9.282, 1.372, 24.104], [4.034, 9.206, 23.003], [0.535, 7.767, 24.527], [5.783, 1.371, 24.104], [0.36, 2.972, 19.333], [9.282, 6.622, 24.103], [7.564, 9.954, 20.922], [2.284, 8.089, 22.71], [7.532, 9.209, 23.006], [2.283, 6.619, 24.1], [3.708, 4.118, 20.746], [0.53, 5.326, 24.47], [0.533, 3.955, 23.001], [9.126, 5.622, 20.482], [7.528, 5.328, 24.476], [2.216, 0.386, 20.389], [4.074, 9.373, 20.69], [7.534, 2.521, 24.53], [7.444, 1.416, 17.298], [5.783, 2.841, 22.715], [7.724, 1.452, 14.443], [7.534, 7.77, 24.531], [4.032, 7.767, 24.529], [7.532, 3.958, 23.004], [0.574, 1.45, 20.704], [7.749, 9.973, 17.528], [5.717, 0.226, 20.429], [9.011, 1.777, 19.409], [2.283, 2.839, 22.709], [4.031, 2.518, 24.529], [5.513, 5.226, 17.184], [7.528, 0.079, 24.479], [9.271, 0.12, 22.519], [1.753, 9.934, 18.627], [2.532, 7.386, 19.188], [0.535, 2.517, 24.528], [2.278, 0.115, 22.518], [2.329, 5.685, 20.381], [0.291, 6.755, 20.226], [4.555, 1.813, 17.232], [4.196, 2.938, 19.172], [3.878, 9.094, 17.21], [1.634, 4.632, 18.848], [6.746, 9.113, 15.947], [0.534, 9.205, 23.002], [9.282, 8.093, 22.715], [5.778, 0.118, 22.519], [0.53, 0.076, 24.472], [4.033, 3.956, 23.002], [2.28, 5.364, 22.517], [7.506, 4.148, 20.908], [7.482, 6.643, 20.281], [5.783, 6.619, 24.103], [5.777, 5.368, 22.517], [4.448, 8.106, 19.01], [0.579, 9.392, 20.855], [5.458, 7.171, 17.4], [4.033, 0.076, 24.474], [9.23, 4.38, 18.912], [5.784, 8.092, 22.715], [0.126, 2.92, 17.242], [9.271, 5.368, 22.518], [7.581, 3.121, 18.773], [9.428, 0.094, 20.446], [9.283, 2.843, 22.715], [2.283, 1.37, 24.102], [0.641, 8.167, 18.824], [4.033, 5.325, 24.473], [0.498, 4.231, 20.954], [6.032, 9.598, 18.783], [3.774, 4.44, 17.519], [6.084, 2.005, 19.583], [10.087, 4.654, 15.0], [2.703, 0.527, 16.847], [4.617, 6.496, 20.216], [2.276, 2.014, 18.827], [5.003, 8.512, 15.946], [1.326, 4.986, 16.691], [8.805, 2.995, 11.273], [4.486, 10.138, 14.914], [0.163, 2.508, 12.885], [6.011, 2.245, 15.571], [6.115, 5.538, 20.602], [1.658, 2.264, 15.242], [3.962, 1.38, 20.538], [9.761, 2.049, 15.342], [8.348, 9.337, 14.173], [9.304, 9.353, 18.767], [1.541, 9.718, 15.483], [9.146, 10.264, 16.115], [5.893, 4.486, 19.05], [2.34, 3.14, 13.309], [0.532, 6.942, 17.282], [2.801, 5.062, 14.821]]}, "run_times": ["melt and quench of 2 cells with the learned potential PET-MAD, 64 runs (167 atoms): 3,600 to 5,682 s each on 4 vCPUs (AMD EPYC).", "r²SCAN relaxation, 127 runs (167 atoms): 162 to 1,112 s each on 16 vCPUs (AMD EPYC, Intel Xeon).", "HSE06 single point, 4 runs (167 atoms): 688 to 862 s each on 16 vCPUs (AMD EPYC, Intel Xeon)."]}